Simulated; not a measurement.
{"formula": "ZrCo5B2", "space_group": "Immm", "property": "optical response and colour of a metal", "method": {"name": "r²SCAN", "program": "dft", "known_error": "In our tests on 21 metals, its reflectance near 633 nm missed the measured one by 4 percentage points in the median, but by 19 to 28 in copper, TiN and AuAl₂, and in an earlier test by 38 in VN."}, "notes": ["The spectrum is that of independent particles, without local fields or spin–orbit coupling. The free electrons' damping isn't calculated, but taken as 0.1 eV. The transitions between bands are smeared by 0.1 eV, and their lifetimes, which would smooth peaks and dips, are left out.", "A reflectance is a flat surface's at normal incidence, and the colour is that of its mirror reflection in daylight. They and ε are means over polarisations. The film is free-standing and has that mean ε, and the sunlight is AM1.5G. The sphere is far smaller than the wavelength, and a value for a range is a mean over photon energy.", "These are the figures of the magnetic order that is given, and can change much with that order. The plasma energy and colour can be far off if the moments are false.", "The lowest plasmon is taken as the first energy at which ε₁ rises through zero with an ε₂ under 2, or under 5 if that zero is sharp. The strongest peak of energy loss can lie far higher. Over 8 eV ε₁ often grazes zero, so the plasmon can be many eV wide, and another zero could have counted. Its energy hasn't been tested against measurement.", "The remaining notes are on the crystal's structure and ground state.", "r²SCAN puts the magnetic metals Cr, Fe and Co too low in energy beside many of their compounds, so one that has been made can seem unstable, most of all where that element is among its competing phases.", "r²SCAN can give a metal moments that are too large, or that the real one lacks, and can choose the wrong order."], "values": {"unscreened_plasma_energy_of_free_electrons_eV": 3.53, "least_unscreened_plasma_energy_over_polarisations_eV": 2.96, "polarisation_of_plasmon_and_onset": "along b", "lowest_plasmon_eV": 19.59, "interband_onset_eV": null, "reflectance_percent": {"450 nm": 58, "550 nm": 58, "633 nm": 58, "650 nm": 58}, "permittivity_at_633_nm": {"ε1": -0.05, "ε2": 25}, "interband_ε2": {"0.5 eV": 92, "0.75 eV": 70, "1 eV": 51, "1.25 eV": 35, "1.5 eV": 27, "2 eV": 25, "3 eV": 16, "5 eV": 8.1}, "plasmonic_quality_−ε1/ε2_at_633_nm": 0.0, "colour_CIELAB": {"L*": 81, "a*": 0, "b*": 0, "C*": 1}, "sunlight_absorbed_by_an_opaque_piece_percent": 38, "daylight_through_a_10_nm_film_percent": 18, "width_of_hyperbolic_range_eV": 0.0, "absorption_of_a_small_sphere_in_water_um2_per_um3": {"400 to 700 nm": 13, "700 to 1350 nm": 4.4}, "mean_interband_ε2_from_800_to_2500_nm": 52}, "structure": {"cell": {"a": 3.191, "b": 6.398, "c": 8.303}, "sites": [["Zr", "2a", 0, 0, 0], ["Co", "2d", 0.5, 0, 0.5], ["Co", "8l", 0, 0.1903, 0.3457], ["B", "4j", 0.5, 0, 0.2496]], "relaxed_in": "r²SCAN", "starting_structure": "a calculated one from the Alexandria database"}, "ground_state": {"method": "r²SCAN", "program": "dft", "energy_above_hull_meV_per_atom": 157, "magnetic_order": "ferromagnetic"}, "notes_on_the_results": {"notes": ["The free electrons' plasma energy is 3.53 eV (3.6 along a, 4.0 along b and 3.0 along c). The plasmon is given for light polarised along b, where the crystal conducts best. That polarisation's ε₁ first rises through zero at 9.99 eV, but with an ε₂ of 2.5 that is too damped to count as a plasmon. With such a loss a zero counts only if its width is under a fifth of its energy, and this one's width is 3.03 eV. The lowest zero that is sharp, or has little loss, is the plasmon at 19.59 eV.", "For light polarised along b, the ε₂ of the transitions between bands is already over 1 at 0.3 eV, the lowest energy that is looked at, so no onset is given. A clear window, in which it stays under 1 just above the plasmon, is looked for only where the plasmon lies under 5 eV.", "At 633 nm, by axis, ε is 6.5 + 28i along a, −3.9 + 23i along b and −2.7 + 24i along c. Depending on the polarisation, it reflects 56% along a, 59% along b and 58% along c, a contrast of 4 points by the unrounded values.", "The absorption of a small sphere of it in water has no strong, clear peak between 0.5 and 5 eV, but rises to 61 μm² per μm³ by 5 eV. The sphere's plasmon needs ε₁ near −3.5 and a small ε₂.", "From 1.35 eV to 2.33 eV, ε₁ is negative for one polarisation and positive for another, and that is the widest of several such stretches. But to count as hyperbolic it has to be larger in size than ε₂ in both, and no such range is 0.05 eV wide. Within that stretch it comes nearest at 1.52 eV, where ε is 7.0 + 23i along a, −8.2 + 28i along b and −5.5 + 31i along c."]}, "run_times": {"this_property": ["r²SCAN single point with independent-particle optics (8 atoms, 1,152 k-points, 115 bands, k·p interpolation between the k-points, spin-polarised): 2.3 min on 16 vCPUs (Intel Xeon)."]}}